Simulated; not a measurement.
{"step": "Al(C2H5)2(acac)* → Al(C2H5)2* + acac*", "abbreviations": {"acac": "acetylacetonate, C5H7O2"}, "face": "IrAl(110)", "about": "Part of a network of reactions for the thermal atomic layer deposition of IrAl on itself. The slab was cut from the crystal at rev-vdW-DF2's lattice (a = 3.006 Å), and is 6.5 Å thick, with its lowest 50% of atoms held and Al and Ir outermost. In rev-vdW-DF2 it had the lowest surface energy, by only 1 to 3%, of 8 endings of 5 low-index faces that aren't polar, each in its smallest cell, at chemical potentials midway between those of the film's equilibria with its two neighbouring solids. In rev-vdW-DF2's tests of this slab with Cl, CO and an adatom, a finer k-mesh than the energies' moved an energy of adsorption by up to 0.04 eV (2.2%), a wider cell (where the site was the same) by 0.02 eV (1.0%), and more held layers by 0.08 eV (4.1%), where the percentages are of those energies' mean size.", "method": "Plane-wave PAW DFT in our DFT code. rev-vdW-DF2 made the structures and vibrations, from starts that learned potentials proposed, and r²SCAN+rVV10, optB88-vdW and RPBE are single points on those structures. optB88-vdW is close kin to rev-vdW-DF2, so their agreement shows little, and RPBE has no dispersion, so it binds large fragments too weakly. A star marks what is adsorbed. Each fragment is alone in its cell on a clean face, where a film that grows is crowded and rough. Energies are electronic, with no zero-point energy unless they say so. The slab is Al56Ir56, with its lowest 56 atoms held, in a cell of 1.79 nm² by 25 Å, with a dipole correction. Its k-mesh is 2×2 shifted for structures and 2×2 shifted for energies, which are extrapolated from a Gaussian smearing of 0.2 eV. Each energy had a search for lower electronic states. rev-vdW-DF2's also tested for a magnet, and the other methods have spin only where it found one. Wavenumbers are with the slab held still, so by the reduced mass the stretch of a bond to one of its atoms is too low, by up to about half where that atom is much the lighter. Reactants and products are each at their lowest found, and apart, from runs that aren't among those timed here. Free molecules and solids were relaxed in rev-vdW-DF2 too, in cells and meshes of their own, and each method has one cutoff for them and the slab. Atoms count as bonded within 1.22 times the sum of their covalent radii plus 0.1 Å, and hollows of different stacking aren't told apart.", "search": "The learned potential PET-MAD began 32 scans, and refined the lowest, which it also tried at 24 other places. Another learned potential climbed from 32 copies of the lowest tops. A second search began from a low pose of Al(C2H5)2(acac)* that DFT had relaxed. DFT tried 3 of the lowest paths, and a lower one may exist. Moves between sites and conformers are taken to be faster than the step. One calculator jumped between all these structures, which is the likely cause of any warning on its trajectory's energy.", "known_errors": ["Against 15 barriers of small molecules on Ru, Rh, Ir and NiAl, derived from measurements (three are those of functionals that match molecular beams, one of them RPBE), the mean absolute error was 0.41 eV (46% of the mean size) in rev-vdW-DF2, 0.50 (55%) in r²SCAN+rVV10, 0.35 (39%) in optB88-vdW and 0.16 (18%) in RPBE. On average rev-vdW-DF2 put the 7 from the gas 0.56 eV (77%) too low, the 5 splittings on the surface 0.29 eV (31%) too low and the 3 recombinations 0.28 eV (22%) too high. In rev-vdW-DF2, 29 differences between them of over 0.2 eV (0.87 on average) were 58% off, and 86% had the right sign. So rev-vdW-DF2 missed our pass mark (0.2 eV and 25%, with differences under 50% off and 85% right in sign). RPBE met it. Trends between faces are barely tested. No measured case had a halogen, a precursor or a large ligand, or was on Mo or a silicide.", "In all 26 whole reactions that were checked against tabulated enthalpies (of metal halides, carbonyls and RuO₄), all four methods put the way from the gaseous precursor to the film too far uphill, by a mean 1.6 to 1.9 eV a molecule (47% to 57% of the mean size). Their spread doesn't show this error, and how it's shared among the steps is unknown.", "A random 162 steps were searched again on PET-MAD alone, about three times as hard and from another seed. In rev-vdW-DF2 its top was over 0.1 eV lower (about 14% of a typical barrier) in 24, and that much higher in 11. Only 10 of the lower ones were converged saddles that lead to the products, and those were at most 0.5 eV lower.", "As a test of the program alone, VASP made r²SCAN+rVV10 single points on the same structures for 1099 steps of smaller fragments without spin. Its barriers differed from our DFT code's by a mean 0.004 eV (0.6% of their mean size), and by at most 0.03."], "outcome": "The top is a saddle that was converged on DFT's forces, with a negative curvature along its mode. DFT relaxations from its two sides gave the structures before and after it. Those could stop at 0.05 eV/Å, so either may be a shelf and no true minimum.", "top_above_the_reactants_eV": {"rev-vdW-DF2": 1.03, "r²SCAN+rVV10": 1.25, "optB88-vdW": 0.88, "RPBE": 0.66, "range": "0.59 eV, 62% of their mean size (0.37 eV without RPBE)"}, "top_above_the_free_molecule_eV": {"rev-vdW-DF2": -1.12, "r²SCAN+rVV10": -1.39, "optB88-vdW": -1.07, "RPBE": 1.15, "range": "2.54 eV, 215% of their mean size (0.32 eV without RPBE)", "signs": "differ, but only by RPBE's"}, "reaction_energy_eV": {"rev-vdW-DF2": 0.63, "r²SCAN+rVV10": 0.71, "optB88-vdW": 0.62, "RPBE": 0.28, "range": "0.43 eV, 77% of their mean size (0.09 eV without RPBE)", "signs": "agree"}, "rates": {"about": "By transition-state theory, at kT/h over the highest in free energy of the top and the two sides, with no tunnelling, diffusion or count of equivalent paths. Where two fragments meet, a constant is per site, and is to be multiplied by both coverages. The adsorbate's atoms vibrate harmonically on a rigid slab, with imaginary modes and those under 50 cm⁻¹ raised to that, which understates the entropy of what is loosely bound.", "°C": [200, 300, 400], "forward": {"rev-vdW-DF2_zero_point_change_to_the_top_eV": -0.05, "rev-vdW-DF2_prefactor_over_the_top_at_300_°C_per_s": "4.0e+13", "log10_rate_constant_per_s": {"rev-vdW-DF2": [3.0, 4.9, 6.3], "r²SCAN+rVV10": [0.7, 3.0, 4.6], "optB88-vdW": [4.6, 6.3, 7.4], "RPBE": [7.0, 8.2, 9.1], "range": [6.3, 5.2, 4.5], "range_without_RPBE": [3.9, 3.3, 2.8]}}, "backward": {"rev-vdW-DF2_zero_point_change_to_the_top_eV": -0.03, "rev-vdW-DF2_prefactor_over_the_top_at_300_°C_per_s": "6.0e+12", "log10_rate_constant_per_s": {"rev-vdW-DF2": [8.8, 9.5, 10.0], "r²SCAN+rVV10": [7.3, 8.3, 9.0], "optB88-vdW": [10.3, 10.8, 11.1], "RPBE": [9.0, 9.7, 10.2], "range": [3.0, 2.5, 2.1], "range_without_RPBE": [3.0, 2.5, 2.1]}}, "from_the_gas": {"about": "Of an ideal gas that is trapped at every collision, and then either leaves or takes this step, on 15 sites a nm².", "collisions_per_site_and_s_at_10_Pa": [5900.0, 5400.0, 5000.0], "log10_chance_per_collision": {"rev-vdW-DF2": [0.0, 0.0, -0.1], "r²SCAN+rVV10": [0.0, 0.0, 0.0], "optB88-vdW": [0.0, 0.0, -0.2], "RPBE": [-20.2, -18.0, -16.4], "range": [20.2, 18.0, 16.4], "range_without_RPBE": [0.0, 0.0, 0.2]}}}, "in_rev-vdW-DF2": {"apart": {"Al(C2H5)2(acac)*": "Al to 2 Al and 2 Ir; C to 1 Ir (×4); O to 2 Al and 1 Ir; O to 1 Al", "Al(C2H5)2*": "Al to 2 Al and 2 Ir; C to 1 Ir", "acac*": "C to 1 Ir (×2); O to 1 Al and 1 Ir; O to 1 Al"}, "along_the_path": {"before": {"eV_against_the_top_on_the_structures_mesh": -0.29, "parting_Al1–O29_Å": 2.0, "bonded": "Al to 1 Al and 1 Ir; C to 1 Ir (×3); O to 2 Al and 1 Ir; O to 1 Al"}, "top": {"eV_against_the_top_on_the_structures_mesh": 0.0, "parting_Al1–O29_Å": 3.55, "bonded": "Al to 1 Al and 1 Ir; C to 1 Ir (×2); O to 1 Al and 1 Ir; O to 1 Al"}, "after": {"eV_against_the_top_on_the_structures_mesh": -0.21, "parting_Al1–O29_Å": 4.17, "bonded": "Al to 2 Al and 2 Ir; C to 1 Al; C to 1 Ir (×2); O to 1 Al and 1 Ir; O to 1 Al"}}, "at_the_top": {"bonds_to_the_slab_Å": {"Al1–Ir(s)": [2.5], "Al1–Al(s)": [3.11], "C20–Ir(s)": [2.17], "O21–Al(s)": [1.93], "O21–Ir(s)": [2.23], "C22–Ir(s)": [2.23], "O29–Al(s)": [1.86]}, "own_bonds_Å": {"Al1–C2": 2.01, "C2–C5": 1.54, "Al1–C9": 2.0, "C9–C12": 1.53, "C16–C20": 1.5, "C20–O21": 1.39, "C20–C22": 1.5, "C22–C24": 1.43, "C24–C25": 1.5, "C24–O29": 1.31}, "bader_charge_e": -0.7, "bader_charges_e": {"Al1": 2.05, "C2": -0.63, "C5": 0.03, "C9": -0.65, "C12": 0.03, "C16": 0.03, "C20": 0.42, "O21": -1.22, "C22": -0.1, "C24": 0.65, "C25": 0.01, "O29": -1.31}, "work_function_eV": {"clean": 5.18, "with_it": 4.63}, "d_band_centre_of_the_bonded_atoms_when_clean_eV": -1.7, "largest_move_of_a_slab_atom_Å": 0.35, "wavenumbers_cm-1": "34i 42 58 72 80 99 106 117 137 142 155 161 200 211 220 221 238 245 251 265 277 286 313 318 402 469 475 512 527 549 551 566 608 624 796 871 883 895 908 924 936 939 964 981 992 1015 1017 1137 1145 1157 1167 1187 1205 1216 1335 1345 1349 1355 1360 1384 1388 1394 1408 1417 1426 1432 1438 1442 1442 1445 2871 2885 2894 2898 2906 2916 2921 2929 2947 2952 2962 2970 2976 2990 3012 3043 3059", "structure_Å": "Al1 0.00 0.00 2.18; C2 -1.61 0.59 3.23; H3 -1.23 1.06 4.16; H4 -2.16 1.38 2.69; C5 -2.56 -0.56 3.59; H6 -2.95 -1.08 2.69; H7 -2.06 -1.33 4.20; H8 -3.44 -0.21 4.16; C9 1.47 -0.20 3.52; H10 1.08 -1.01 4.18; H11 1.31 0.72 4.12; C12 2.96 -0.38 3.28; H13 3.52 -0.53 4.22; H14 3.20 -1.24 2.63; H15 3.39 0.51 2.78; C16 1.84 -3.89 3.04; H17 1.12 -3.09 3.26; H18 1.91 -4.55 3.92; H19 2.82 -3.46 2.84; C20 1.37 -4.71 1.87; O21 2.37 -5.53 1.34; C22 0.06 -5.44 1.98; H23 0.14 -6.40 2.52; C24 -1.09 -4.67 2.29; C25 -2.22 -5.21 3.12; H26 -2.25 -6.31 3.10; H27 -2.05 -4.87 4.15; H28 -3.18 -4.79 2.80; O29 -1.10 -3.38 2.06; Al(s) -0.64 2.05 -0.07; Ir(s) -0.59 -0.53 -0.19; Ir(s) 1.69 -4.03 -0.16; Al(s) 1.87 -6.81 -0.01; Ir(s) -0.62 -5.80 -0.12; Al(s) -0.67 -3.01 0.29"}}, "notes": ["Whatever has over nine atoms other than H is in a wider cell than the rest. Each energy is taken against its own cell's clean slab.", "In RPBE the reactant lies above the free molecule at this structure, so that method's rates here mean little.", "No barrier was sought between the gas and its adsorbed state."], "run_times": ["a search for a fragment's poses with the learned potential PET-MAD (141 atoms): 1,270 s on 16 vCPUs (AMD EPYC).", "a search for a step's saddles with the learned potential PET-MAD, 2 runs (141 atoms): 1,751 to 2,872 s each on 16 vCPUs (AMD EPYC).", "rev-vdW-DF2 search for a saddle and its ends in our DFT code, with the learned potential PET-MAD choosing the steps, 2 runs (141 atoms): 3,844 to 3,928 s each on 16 vCPUs (AMD EPYC).", "rev-vdW-DF2 relaxation of a slab in our DFT code (112 atoms): 81 s on 16 vCPUs (AMD EPYC).", "rev-vdW-DF2 single point on a slab in our DFT code, with a search for lower electronic states, 3 runs (112 to 141 atoms): 57 to 543 s each on 16 vCPUs (AMD EPYC).", "r²SCAN+rVV10 single point on a slab in our DFT code, with a search for lower electronic states, 2 runs (112 to 141 atoms): 245 to 864 s each on 16 vCPUs (AMD EPYC, Intel Xeon).", "optB88-vdW single point on a slab in our DFT code, with a search for lower electronic states, 2 runs (112 to 141 atoms): 56 to 75 s each on 16 vCPUs (AMD EPYC).", "RPBE single point on a slab in our DFT code, with a search for lower electronic states, 2 runs (112 to 141 atoms): 45 to 50 s each on 16 vCPUs (AMD EPYC).", "searches for saddles and their ends with a learned potential, and not DFT (141 atoms): 44 s on one shared H100.", "rev-vdW-DF2 force constants of an adsorbate by finite differences in our DFT code, 5 runs (141 atoms): 1,013 to 3,361 s each on 16 vCPUs (AMD EPYC, Intel Xeon)."]}